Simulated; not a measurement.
{"formula": "Mg2Rh2In", "space_group": "Immm", "property": "relaxed structure and formation energy", "method": {"name": "r²SCAN", "program": "dft", "known_error": "On alloys and other crystals with few anions or none in our tests, it missed measured formation enthalpies by 0.05 eV per atom and volumes by 1.5% on average. Its competing phases and elements may have used any of our builds. Put on one zero, their energies agreed within 0.13 meV per atom in nine of ten, but about one magnetic run in fifty ended in another state."}, "notes": ["The hull is built from a list of measured and predicted phases of these elements, in the same method. Most of those were relaxed by a learned potential and then loosely by DFT, which in a few left the potential's cell as it was.", "In our tests the cohesive energies of 22 transition metals missed by 0.4 eV per atom on average, and a compound carries its elements' errors in proportion.", "The states at the Fermi level are averaged over about 0.1 eV.", "The formation energy is relative to hcp Mg, fcc Rh and tetragonal In.", "Our list of phases has no other structure of this formula, so none was compared."], "caution": "Some of these results are doubtful; see the notes after them.", "values": {"formation_energy_eV_per_atom": -0.41, "energy_above_hull_meV_per_atom": 114, "cohesive_energy_eV_per_atom": 3.75, "band_gap_eV": 0.0, "states_at_fermi_level_per_eV_per_atom": 0.3, "unenhanced_sommerfeld_coefficient_mJ_per_K2_per_mol_of_atoms": 0.7, "density_g_per_cm3": 6.9, "volume_Å3_per_atom": 17.76, "magnetic_order": "none", "dimensions_of_bonding": 3, "is_polar": false, "nearest_neighbours_Å": {"Rh–Rh": 2.58, "Rh–In": 2.63, "Mg–Rh": 2.75}, "neighbours": {"Mg": "6 Rh (2 at 2.75 and 4 at 2.85 Å), 1 Mg at 2.92 Å and 4 In (2 at 3.03 and 2 at 3.26 Å)", "Rh": "1 Rh at 2.58 Å, 2 In at 2.63 Å and 6 Mg (2 at 2.75 and 4 at 2.85 Å)", "In": "4 Rh at 2.63 Å and 8 Mg (4 at 3.03 and 4 at 3.26 Å)"}, "lowest_mixture_of_other_formulas": [{"formula": "MgRh2In", "space_group": "Fm-3m", "share_of_atoms": 0.4, "formation_energy_eV_per_atom": -0.602, "structure_is_from": "the Materials Project"}, {"formula": "Mg2Rh", "space_group": "I4/mmm", "share_of_atoms": 0.3, "formation_energy_eV_per_atom": -0.429, "structure_is_from": "the Materials Project"}, {"formula": "MgRhIn", "space_group": "P4_2/mmc", "share_of_atoms": 0.3, "formation_energy_eV_per_atom": -0.513, "structure_is_from": "Alexandria"}], "energy_above_that_mixture_meV_per_atom": 114}, "structure": {"cell": {"a": 4.147, "b": 5.826, "c": 7.354}, "sites": [["Mg", "4i", 0, 0, 0.3012], ["Rh", "4g", 0, 0.279, 0], ["In", "2b", 0, 0.5, 0.5]], "relaxed_in": "r²SCAN", "before_relaxation": {"source": "a guess, made by putting other elements into a known structure and scaling its cell", "space_group": "Immm", "cell": {"a": 3.723, "b": 5.701, "c": 8.632}, "sites": [["Mg", "4i", 0, 0, 0.2988], ["Rh", "4g", 0, 0.2581, 0], ["In", "2b", 0, 0.5, 0.5]]}}, "notes_on_the_results": {"notes": ["DFT reaches this structure both by itself and after a learned potential has taken the relaxation's first steps. No distortion of lower symmetry was looked for, except any that an order of spins or orbitals brings, so the crystal may be unstable against one.", "The crystal's relaxation moved far from the starting structure.", "No lower state came from starting with parallel spins."]}, "run_times": {"relaxation_and_ground_state": ["The learned potential PET-MAD, first guess at the structure, which DFT may not use (5 atoms): 14 s on 4 vCPUs (AMD EPYC).", "r²SCAN single point, 6 runs (5 atoms): from 6 s (360 k-points, light settings) to 15 s (1,152 k-points) on 4 vCPUs (AMD EPYC), summing to 57 s.", "r²SCAN relaxation, 3 runs (5 atoms): from 8 s (192 k-points, 2 steps) to 15 s (576 k-points, 5 steps) on 4 vCPUs (AMD EPYC), summing to 34 s.", "r²SCAN relaxation (5 atoms, 1,152 k-points, 4 steps): 11 s on 16 vCPUs (AMD EPYC).", "r²SCAN single point with band energies (5 atoms, 576 k-points, bands at 356 k-points): 13 s on 4 vCPUs (AMD EPYC).", "Together these used 11 vCPU-minutes."]}}